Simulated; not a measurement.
{"series": "HfO2 with 4 X on cation sites and 2 anion vacancies, in a cell of 32 formula units, with the dopants clustered on neighbouring sites, stress-free", "what_changes": "the element X", "about": "These values are gathered from the members' own records, and the series may have further members that aren't given here. A pair of members is compared in the methods that have both. The methods disagree on it if two put it in opposite orders, each by more than any stated margin, and it's otherwise too close to tell if one is within that margin. Signs are counted likewise. A percentage is null where the mean size is within the margin. Agreement between methods doesn't show that they're right.", "quantities": [{"quantity": "the monoclinic (P2₁/c) phase's energy over the polar phase's, in meV per formula unit", "methods_and_checks": ["DFT, from structures that the learned potential PET-MAD proposed. Each semilocal functional has its own relaxations, and any other method is a single point on those of r²SCAN+rVV10. The nearest checks against measurements follow, for r²SCAN+rVV10. The tetragonal phase's energy over the monoclinic's at 0 K, against the heats of that change in hot HfO2 and ZrO2: 28% too high on 2 values (mark 30%); the change is 98% off. This missed our marks. Whether the dopants with which one lab found a high remanent polarisation (Y, La, Sr, Ba, Nd, Sm and Er) favour polar over monoclinic HfO2, at 6.25%, more than those with a low one (Al, Ga, In, Mg, Co and Ni): 42 of 42 pairs go the right way. This met our marks. The order within either group wasn't tested. Which way HfO2's phases move with more Y, Sr, Ba, Mg or Ce, against experiment: 5 of 6 go the right way. This met our marks. The wrong one is Mg's."], "members": [{"member": "Al", "r²SCAN": -44.7, "PBEsol": -48.5, "LDA": -41.1, "HSE06": -52.2}, {"member": "Y", "r²SCAN": -42.4, "PBEsol": -42.3, "LDA": -28.1, "HSE06": -52.8}, {"member": "La", "note": "Its own record lists a doubt. The cell that is listed as the polar phase is strongly distorted, and lies 27% of the way to the tetragonal phase.", "r²SCAN": -18.9, "PBEsol": -17.7, "LDA": -7.5, "HSE06": -25.5}]}, {"quantity": "the tetragonal (P4₂/nmc) phase's energy over the polar phase's, in meV per formula unit", "methods_and_checks": ["DFT, from structures that the learned potential PET-MAD proposed. Each semilocal functional has its own relaxations, and any other method is a single point on those of r²SCAN+rVV10. The nearest checks against measurements follow, for r²SCAN+rVV10. The tetragonal phase's energy over the monoclinic's at 0 K, against the heats of that change in hot HfO2 and ZrO2: 28% too high on 2 values (mark 30%); the change is 98% off. This missed our marks. Whether the dopants with which one lab found a high remanent polarisation (Y, La, Sr, Ba, Nd, Sm and Er) favour polar over monoclinic HfO2, at 6.25%, more than those with a low one (Al, Ga, In, Mg, Co and Ni): 42 of 42 pairs go the right way. This met our marks. The order within either group wasn't tested. Which way HfO2's phases move with more Y, Sr, Ba, Mg or Ce, against experiment: 5 of 6 go the right way. This met our marks. The wrong one is Mg's."], "members": [{"member": "Al", "note": "Its own record lists a doubt. The cell that is listed as tetragonal is so only on average. It has distorted with the cell's own period, and only 48% of the Hf and Zr that could have eight bonds keep them. An undistorted tetragonal phase would lie higher.", "r²SCAN": -1.7, "PBEsol": -0.7, "LDA": -3.2, "HSE06": -6.1}, {"member": "Y", "note": "Its own record lists a doubt. Of the Hf and Zr that could have eight bonds in the tetragonal cell, fewer keep them in r²SCAN (57%) and PBEsol (62%) than in r²SCAN+rVV10 (95%). So that cell has distorted there, and part of the difference between the functionals is one of structure.", "PBEsol": -5.1, "LDA": -13.8, "HSE06": -1.3}, {"member": "La", "note": "Its own record lists a doubt. The cell that is listed as the polar phase is strongly distorted, and lies 27% of the way to the tetragonal phase. The cell that is listed as tetragonal is so only on average. It has distorted with the cell's own period, and only 19% of the Hf and Zr that could have eight bonds keep them. An undistorted tetragonal phase would lie higher.", "r²SCAN": -13.7, "PBEsol": -17.1, "LDA": -22.8, "HSE06": -15.6}]}, {"quantity": "the polar phase's gap, in eV", "methods_and_checks": ["DFT, from structures that the learned potential PET-MAD proposed. Each semilocal functional has its own relaxations, and any other method is a single point on those of r²SCAN+rVV10. The gap counts a defect's level. The nearest checks against measurements follow. The HSE06 gap, against a film of Hf0.5Zr0.5O2: 6% too high on 1 value (mark 10%). This met our marks."], "members": [{"member": "Al", "r²SCAN+rVV10": 4.38, "r²SCAN": 4.45, "PBEsol": 3.92, "LDA": 3.87, "HSE06": 5.55}, {"member": "Y", "r²SCAN+rVV10": 4.46, "r²SCAN": 4.48, "PBEsol": 4.0, "LDA": 4.0, "HSE06": 5.62}, {"member": "La", "note": "Its own record lists a doubt. The cell that is listed as the polar phase is strongly distorted, and lies 27% of the way to the tetragonal phase.", "r²SCAN+rVV10": 4.56, "r²SCAN": 4.6, "PBEsol": 4.06, "LDA": 4.02, "HSE06": 5.72}], "agreement": {"margin": 0.03, "all methods": {"on_each_member's_sign": {"agree": 3, "disagree": 0}, "on_each_pair's_order": {"disagree": 0, "too_close_to_tell": 2}}, "r²SCAN against r²SCAN+rVV10": {"on_each_member's_sign": {"agree": 3, "disagree": 0}, "on_each_pair's_order": {"agree": 2, "disagree": 0}, "mean_difference": 0.0433, "mean_absolute_difference_in_changes_between_members_as_percent_of_their_mean_size": 27.8}, "PBEsol against r²SCAN+rVV10": {"on_each_member's_sign": {"agree": 3, "disagree": 0}, "on_each_pair's_order": {"agree": 3, "disagree": 0}, "mean_difference": -0.473, "mean_absolute_difference_as_percent_of_the_mean_size": 10.6, "mean_absolute_difference_in_changes_between_members_as_percent_of_their_mean_size": 22.2}, "LDA against r²SCAN+rVV10": {"on_each_member's_sign": {"agree": 3, "disagree": 0}, "on_each_pair's_order": {"agree": 2, "disagree": 0}, "mean_difference": -0.503, "mean_absolute_difference_as_percent_of_the_mean_size": 11.3, "mean_absolute_difference_in_changes_between_members_as_percent_of_their_mean_size": 44.4}, "HSE06 against r²SCAN+rVV10": {"on_each_member's_sign": {"agree": 3, "disagree": 0}, "on_each_pair's_order": {"agree": 3, "disagree": 0}, "mean_difference": 1.16, "mean_absolute_difference_as_percent_of_the_mean_size": 26.0, "mean_absolute_difference_in_changes_between_members_as_percent_of_their_mean_size": 5.6}}}, {"quantity": "the barrier to uniform reversal by the tetragonal structure, in meV per formula unit", "methods_and_checks": ["DFT, from structures that the learned potential PET-MAD proposed. Each semilocal functional has its own relaxations, and any other method is a single point on those of r²SCAN+rVV10. A barrier is its top over the starting state, so it leaves out the larger climb from any lower structure on the way. Barriers have no measured values. The nearest checks against measurements follow, for r²SCAN+rVV10. The steepest slope of a uniform reversal's energy against its polarisation, on the route where it's least, against the coercive fields along c of (111) HfO2 films with Ce, Y or Zr: 7.7 times as large on 5 values (mark 50%). This missed our marks. Films switch by nuclei and moving walls."], "members": [{"member": "Al", "r²SCAN+rVV10": 57.4, "r²SCAN": 51.9, "PBEsol": 55.0, "LDA": 60.9, "HSE06": 46.1}, {"member": "Y", "note": "Its own record lists a doubt. In LDA, the reversed state of the route by the tetragonal structure distorted past our own limits for counting it as that phase, or changed its variant.", "r²SCAN": 37.1, "PBEsol": 32.9, "HSE06": 30.1}, {"member": "La", "note": "Its own record lists a doubt. The cell that is listed as the polar phase is strongly distorted, and lies 27% of the way to the tetragonal phase.", "r²SCAN": 18.3, "PBEsol": 12.6, "LDA": 8.9, "HSE06": 14.9}]}, {"quantity": "the barrier to uniform reversal across the cation planes, in meV per formula unit", "methods_and_checks": ["DFT, from structures that the learned potential PET-MAD proposed. Each semilocal functional has its own relaxations, and any other method is a single point on those of r²SCAN+rVV10. A barrier is its top over the starting state, so it leaves out the larger climb from any lower structure on the way. Barriers have no measured values. The nearest checks against measurements follow, for r²SCAN+rVV10. The steepest slope of a uniform reversal's energy against its polarisation, on the route where it's least, against the coercive fields along c of (111) HfO2 films with Ce, Y or Zr: 7.7 times as large on 5 values (mark 50%). This missed our marks. Films switch by nuclei and moving walls."], "members": [{"member": "Al", "r²SCAN+rVV10": 172.0, "r²SCAN": 187.4, "PBEsol": 168.1, "LDA": 146.8, "HSE06": 201.9}, {"member": "Y", "r²SCAN+rVV10": 180.7, "r²SCAN": 188.7, "PBEsol": 175.5, "LDA": 176.8, "HSE06": 203.9}, {"member": "La", "note": "Its own record lists a doubt. The cell that is listed as the polar phase is strongly distorted, and lies 27% of the way to the tetragonal phase.", "r²SCAN": 238.1, "PBEsol": 221.1, "LDA": 223.4, "HSE06": 255.1}]}, {"quantity": "the barrier on the lowest free path found, in meV per formula unit", "methods_and_checks": ["DFT, from structures that the learned potential PET-MAD proposed. Each semilocal functional has its own relaxations, and any other method is a single point on those of r²SCAN+rVV10. A barrier is its top over the starting state, so it leaves out the larger climb from any lower structure on the way. On a free path the rows of atoms needn't reverse in step, so its barrier depends on the cell's size. The main method is r²SCAN+rVV10. The other methods have only the saddle that is highest in the main one. Barriers have no measured values. The nearest checks against measurements follow, for r²SCAN+rVV10. The steepest slope of a uniform reversal's energy against its polarisation, on the route where it's least, against the coercive fields along c of (111) HfO2 films with Ce, Y or Zr: 7.7 times as large on 5 values (mark 50%). This missed our marks. Films switch by nuclei and moving walls."], "members": [{"member": "Al", "r²SCAN+rVV10": 47.2, "r²SCAN": 42.2, "PBEsol": 46.5, "LDA": 49.6, "HSE06": 39.6}, {"member": "Y", "note": "Its own record lists a doubt. In LDA no saddle was found near the free path's top, so it has no value there.", "r²SCAN+rVV10": 25.5, "r²SCAN": 26.4, "PBEsol": 23.7, "HSE06": 23.5}, {"member": "La", "note": "Not every route had a reversed state to search towards. Its own record lists a doubt. The cell that is listed as the polar phase is strongly distorted, and lies 27% of the way to the tetragonal phase.", "r²SCAN": 8.7, "PBEsol": 4.7, "LDA": 1.7, "HSE06": 5.5}]}, {"quantity": "the polarisation that reverses by the tetragonal structure, in μC/cm²", "methods_and_checks": ["DFT, from structures that the learned potential PET-MAD proposed. Each semilocal functional has its own relaxations, and any other method is a single point on those of r²SCAN+rVV10. The nearest checks against measurements follow, for r²SCAN+rVV10. The polarisation by the tetragonal route, against spontaneous ones inferred from Y-doped HfO2 films: 12% off on 3 values (mark 20%). This met our marks. That polarisation, against √3 times the remanent one of (111) HfO2 films with Ce, Y or Zr: 2.1 times as large on 5 values (mark 20%); the changes are 46% off; 2 of 2 go the right way. This missed our marks. A remanent value counts only the part of a film that is polar and switches."], "members": [{"member": "Al", "r²SCAN+rVV10": 40.4, "r²SCAN": 37.3, "PBEsol": 40.8, "LDA": 44.9}, {"member": "Y", "note": "Its own record lists a doubt. In LDA, the reversed state of the route by the tetragonal structure distorted past our own limits for counting it as that phase, or changed its variant.", "r²SCAN+rVV10": 38.2, "r²SCAN": 39.9, "PBEsol": 41.7}, {"member": "La", "note": "Its own record lists a doubt. The cell that is listed as the polar phase is strongly distorted, and lies 27% of the way to the tetragonal phase.", "r²SCAN": 37.7, "PBEsol": 38.4, "LDA": 39.1}]}, {"quantity": "the polarisation that reverses across the cation planes, in μC/cm²", "methods_and_checks": ["DFT, from structures that the learned potential PET-MAD proposed. Each semilocal functional has its own relaxations, and any other method is a single point on those of r²SCAN+rVV10. The nearest checks against measurements follow, for r²SCAN+rVV10. The polarisation by the tetragonal route, against spontaneous ones inferred from Y-doped HfO2 films: 12% off on 3 values (mark 20%). This met our marks. That polarisation, against √3 times the remanent one of (111) HfO2 films with Ce, Y or Zr: 2.1 times as large on 5 values (mark 20%); the changes are 46% off; 2 of 2 go the right way. This missed our marks. A remanent value counts only the part of a film that is polar and switches."], "members": [{"member": "Al", "r²SCAN+rVV10": 82.8, "r²SCAN": 85.1, "PBEsol": 82.4, "LDA": 80.7}, {"member": "Y", "r²SCAN+rVV10": 71.3, "r²SCAN": 71.4, "PBEsol": 70.9, "LDA": 71.9}, {"member": "La", "note": "Its own record lists a doubt. The cell that is listed as the polar phase is strongly distorted, and lies 27% of the way to the tetragonal phase.", "r²SCAN": 81.0, "PBEsol": 81.3, "LDA": 82.7}]}]}